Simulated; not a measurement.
{"formula": "Cu3NbSe2S2", "space_group": "Cmm2", "property": "point defect", "of": {"defect": "N on S's site"}, "method": {"name": "DD-RSH-CAM supercell at one k-point, with the atoms held where r²SCAN left them after a search in PBEsol, and corrected for its size", "program": "VASP 6.6.1, with our DFT code for the band gap and the permittivities, and pydefect 0.10.1 for the correction", "known_error": "Four deep acceptors' levels were 0.4 to 1.2 eV deeper than measured."}, "notes": ["Charges from +1 to −1 were calculated, in a supercell of 48 atoms whose images lie 9.8 Å apart. There, at one mean-value k-point, away from Γ, VASP relaxed nine defect structures with PBEsol, and then, with r²SCAN, the best at each charge that the defect held. A relaxation stops, often at its first step in the second functional, once it is predicted to gain under 4 meV more in the first or 8 meV in the second, and that gain is counted. One that runs out of steps may have up to 50 meV left. The size correction (after Kumagai and Oba) uses a static permittivity of 6.8 to 6.9 by axis.", "Each charge's spin was chosen at a k-point that splits degenerate levels, and in PBEsol unless another came close there, so a higher one may be the true one. Only the nearest neighbours are listed, so longer bonds may be left out.", "The remaining notes are on the crystal's structure and ground state.", "r²SCAN puts Cu's and Ag's filled d levels too high, so such a compound's gap is typically 0.6 to 1.1 eV too narrow, and can close."], "caution": "Some of these results are doubtful; see the notes after them.", "values": {"host_band_gap_eV": 2.78, "stable_charges": [1, 0, -1], "transition_levels": [{"charges": "+1/0", "above_valence_band_eV": 0.68, "below_conduction_band_eV": 2.1}, {"charges": "0/-1", "above_valence_band_eV": 1.19, "below_conduction_band_eV": 1.58}]}, "structure": {"cell": {"a": 7.763, "b": 8.004, "c": 5.568}, "sites": [["Cu", "2a", 0, 0, 0], ["Cu", "4c", 0.25, 0.25, 0.4815], ["Nb", "2a", 0, 0, 0.4952], ["Se", "4d", 0.2585, 0, 0.7445], ["S", "4e", 0, 0.2344, 0.2519]], "relaxed_in": "r²SCAN", "starting_structure": "a calculated one from the Materials Project"}, "ground_state": {"method": "r²SCAN", "program": "our DFT code", "energy_above_hull_meV_per_atom": 0, "magnetic_order": "none"}, "notes_on_the_results": {"notes": ["VASP then ran DD-RSH-CAM on three of the defect's structures and on the perfect cell, with the atoms held. Those are the states that were stable in r²SCAN or might become so, and the hybrid hasn't tested any other charge. The valence-band top is the perfect cell's highest level, moved by r²SCAN's step from its k-point to the true top, and the gap of 2.8 eV is DD-RSH-CAM's by our DFT code. DD-RSH-CAM's share of exact exchange falls from 100% at short range to 15% at long range, which is the inverse of the crystal's electronic permittivity, and is half way between at 0.4 Å. Where a band edge is made of d levels whose shell isn't full, DD-RSH-CAM's gap can be far too wide: by 1 to 3 eV in the monoxides from MnO to NiO (Liu et al., 2020, J. Phys.: Condens. Matter 32, 015502). In our tests it is 0.7 eV too wide in TiO₂, whose shell is empty, and in LiCoO₂, whose cobalt has no moment, it is 6.5 eV where HSE06 gives 4.2. In our tests DD-RSH-CAM gives Cu₂O its measured gap, but makes those of CuCl, CuBr and CuI 0.5 to 0.8 eV too wide.", "As the Fermi level rises through the gap, the defect's charge goes from +1 to 0, then −1. (+1/0) lies 0.68 eV above the valence-band top and 2.10 eV below the conduction-band bottom. (0/−1) lies 1.19 eV above the valence-band top and 1.58 eV below the conduction-band bottom.", "Counting from the valence-band top, the study from r²SCAN's energies, in HSE06's gap of 2.3 eV, has (0/−1) at 0.88 eV. That puts (0/−1) 1.44 eV below HSE06's conduction-band bottom. Not all of that study's levels are settled.", "At a charge of −1, it has 1 Nb at 1.88 Å and 3 Cu at 2.03 to 2.05 Å, where S had 1 Nb at 2.31 Å and 3 Cu at 2.33 Å, and lies 0.4 Å off the site. At a charge of 0, with one unpaired electron and 84% of the atoms' spin on one Cu, it has 1 Nb at 1.89 Å and 3 Cu at 2.01 to 2.04 Å, where S had 1 Nb at 2.31 Å and 3 Cu at 2.33 Å, and lies 0.5 Å off the site. At a charge of +1, with two unpaired electrons and 84% of the atoms' spin on two Cu, it has 1 Nb at 1.90 Å and 3 Cu at 1.98 to 2.01 Å, where S had 1 Nb at 2.31 Å and 3 Cu at 2.33 Å, and lies 0.5 Å off the site.", "At a charge of 0, DD-RSH-CAM leaves a force of 1.7 eV/Å, net of any in the perfect cell, on an atom, so that state might gain up to some tenths of an eV by relaxing."]}, "run_times": {"this_property": ["Our DFT code, r²SCAN DFPT permittivity and Born charges with their ground state (8 atoms, 96 k-points, further k-points of its own for the field's response): 21 s on 16 vCPUs (AMD EPYC).", "Our DFT code, RPA@r²SCAN dielectric matrix at one q-point with its ground state (8 atoms, 2 k-points, 722 empty bands, 150 eV screening cutoff): 11 s on 16 vCPUs (AMD EPYC).", "Our DFT code, DD-RSH-CAM single point (8 atoms, 54 k-points): 45 s on 16 vCPUs (AMD EPYC).", "Our DFT code, DD-RSH-CAM's screened stand-in single point with band energies (8 atoms, 54 k-points, bands at 7 k-points): 83 s on 16 vCPUs (AMD EPYC).", "Our DFT code, r²SCAN single point (8 atoms, 48 k-points): 9 s on 4 vCPUs (AMD EPYC).", "Our DFT code, HSE06 single point with band energies (8 atoms, 54 k-points, bands at 7 k-points): 76 s on 16 vCPUs (AMD EPYC).", "Our DFT code, r²SCAN single point with band energies (8 atoms, 108 k-points, bands at 4 k-points): 10 s on 4 vCPUs (AMD EPYC).", "Our DFT code, r²SCAN DFPT Γ-point phonons, permittivity and Born charges with their ground state (8 atoms, 96 k-points, further k-points of its own for the field's response): 42 s on 16 vCPUs (AMD EPYC).", "pydefect, finite-size charge corrections, 12 runs: 2 to 4 s each on 4 vCPUs, summing to 30 s.", "Its runs, timed or not, include those on the perfect crystal, and the semilocal search for the defect's structures."]}}